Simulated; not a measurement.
{"title": "First ligand exchange, on hydroxylated hexagonal La₂O₃(0001), with 10.0 OH per nm²: La(iPrCp)₃ binds at O–H and loses iPrCp as iPrCpH", "sort": "first ligand exchange", "process": "Steps of this sort occur in a precursor's half-cycle of atomic layer deposition. These molecules and this surface are one of many combinations that were calculated for comparison, and need not be a working process.", "equation": "O–H* + La(iPrCp)₃ → O–La(iPrCp)₂* + iPrCpH", "notation": "A star marks what is bound to the surface. iPrCp is isopropylcyclopentadienyl.", "surface": "hydroxylated hexagonal La₂O₃(0001), with 10.0 OH per nm²", "molecules": ["La(iPrCp)₃, tris(isopropylcyclopentadienyl)lanthanum", "iPrCpH, 1-isopropylcyclopentadiene"], "series": [{"series": "on several surfaces: La(iPrCp)₃ binds at X–H and loses iPrCp as iPrCpH", "what_changes": "the surface", "here": "hydroxylated hexagonal La₂O₃(0001), with 10.0 OH per nm²"}, {"series": "on hydroxylated hexagonal La₂O₃(0001), with 10.0 OH per nm²: LaL₃ binds at O–H and loses L as HL", "what_changes": "the ligand L", "here": "iPrCp"}, {"series": "on hydroxylated hexagonal La₂O₃(0001), with 10.0 OH per nm²: La(iPrCp)₃ loses one iPrCp after another, the first as it arrives from the gas", "what_changes": "the number of ligands already lost", "here": 0}], "method": {"slab": "The slab was cut from the bulk crystal, with 2 layers of five planes, of which the lowest is held. Water was split on it, at places that were sought with the learned potential PET-MAD and ranked in r²SCAN+rVV10. Its top layer is an oxyhydroxide, with one OH in twelve buried. Its back is bare and relaxed. The cell has r²SCAN+rVV10's own lattice constants. The ending has many forms. This is the lowest that a search found in this cell, and an adsorbate may bring about a lower one. For this record DFT relaxed all but the 45 held atoms of the slab's 108 (La₃₆H₁₂O₆₀), in a periodic cell of 11.79 by 11.79 Å at 120° (1.20 nm²) that is 32.5 Å high.", "dft": "Plane-wave PAW DFT in our DFT code, with a cutoff of 540 eV (around which the plane waves fade out), the Γ point alone, Gaussian smearing of 0.01 eV and a dipole correction. Each gas is one molecule in a box, at the same cutoff. Structures were converged on r²SCAN+rVV10's own forces, to 0.03 eV/Å unless a doubt says otherwise, by our optimiser, in which a learned potential only chooses the next point. Each energy is then a single point with a search for lower electronic states, magnetic ones included. The values in HSE06-D3(BJ), rev-vdW-DF2, RPBE and ωB97M-V are such single points on r²SCAN+rVV10's structures, and not those methods' own minima or saddles. RPBE has no dispersion term, so can put a state that dispersion binds, as it does a large adsorbed molecule, far too high.", "search": "Paths were searched with the potential PET-MAD (PET-MAD-S 1.6, learned from r²SCAN without spin), with D3(BJ) added. From 32 choices of reacting atoms it relaxed 224 poses with the bonds half made, tried to climb from 32 of them to saddles, and drove the bonds from 20 other starts, and found 40 paths, repeats included. The choices were of these sorts: at an OH bonded to two La, with that group's own hydrogen; at an OH bonded to three La, with that group's own hydrogen; at an OH bonded to three La, with the proton of a neighbour, an OH bonded to two La; at an OH bonded to two La, with the proton of a neighbour, an OH bonded to three La; at an OH bonded to three La, with that group's own hydrogen, from a start that also touches an OH bonded to three La. A second learned potential made 192 further searches for saddles and relaxed 200 poses of the adsorbed gas. The path that is given began as the second potential's proposal. 5 of the lowest paths were then tried in DFT. The record gives one that runs downhill from the gas if there is one, and otherwise the lowest, preferring those without side reactions. Each saddle has a negative curvature in DFT, and was followed down on both sides. A lower path, or another reaction altogether, may exist. Any barrier between the gas and the path's start wasn't searched for in DFT.", "zero_point_terms": "They are harmonic, from the vibrations of 20 atoms at and around the reacting bonds, with all the others held. Each is for r²SCAN+rVV10's own states, and needn't suit a method whose value is between others. None is given for a value whose free molecule isn't wholly among those atoms.", "warnings": "The optimiser's points go through the program's interface for dynamics, which can warn of a trajectory's energy whenever the search jumps to an unrelated structure. A real change of electronic state at a given structure shows against its single point, and is then listed as a doubt."}, "known_errors": ["This sort of step missed our check against measurements. Against 4 measured apparent activation energies, of silanes with silica's OH and of water with Al–CH₃, with zero-point terms added, r²SCAN+rVV10 was off by 0.27 eV on average (31% of their mean size), and too low in 2. On the same structures the error was 0.26 eV (30%) in HSE06-D3(BJ), 0.28 eV (33%) in rev-vdW-DF2, 0.48 eV (56%) in RPBE. Of 5 differences over 0.3 eV between those cases, r²SCAN+rVV10 had the right sign in 3, and was off by 0.45 eV (55%) on average. One reference was measured in supercritical CO₂, and one is our slope through two measured rates. No barrier of a metal precursor, or on a nitride, was checked. As a rough test of energies, one molecule's ligand exchanges in r²SCAN+rVV10 released this share of a whole cycle's measured heat, which includes the film's condensation: 72% for Al₂O₃.", "In 97 random steps of this kind, searched with one potential, a second search with twice the tries found a path more than 0.1 eV lower, or one with no barrier, in 16, where barriers averaged 0.9 eV. Three slower ones hadn't ended, and neither search can find a mechanism that wasn't among its routes.", "On our structures, mostly of non-metals, VASP's single points repeated 133 of r²SCAN+rVV10's barriers to 0.008 eV on average (1% of their mean size), and 159 reaction energies to 0.012 eV (1%). A finer k-mesh moved such values by under 0.01 eV on average (under 1%), and by 0.17 eV at most.", "Energies are electronic ones, extrapolated to no smearing, with no zero-point, thermal or entropy terms and no spin–orbit coupling. They hold for this slab and coverage, and the slab's size wasn't varied for this case."], "doubts": ["Some of these results are doubtful; see the notes after them."], "reacting_bonds": {"site_and_mechanism": "at an OH bonded to two La, with the proton of a neighbour, an OH bonded to three La", "bonds_to_form": ["H98–C110", "La109–O101"], "bonds_to_break": ["O89–H98"], "bonds_free_to_break_or_stay": ["La109–C110", "La109–C111", "La109–C115", "La109–C116", "La109–C117"]}, "outcome": "One saddle was found on the path. The path's largest rise is from the adsorbed complex to the products apart.", "values": [{"quantity": "barrier", "definition": "The energy of the saddle less that of the adsorbed complex. The path itself starts 0.15 eV above the latter, and no barrier between those two was calculated.", "eV": {"r²SCAN+rVV10": 0.72, "HSE06-D3(BJ)": 0.8, "rev-vdW-DF2": 0.59, "RPBE": 0.61, "ωB97M-V": 0.96}, "agreement": "The slab's 4 methods with dispersion span 0.37 eV, or 51% of r²SCAN+rVV10's value.", "zero_point_term_to_add_eV": {"r²SCAN+rVV10": -0.09}}, {"quantity": "saddle's energy from the gas", "definition": "The energy of the saddle less that of the reactants apart. It's negative where the saddle lies below the gas's level.", "eV": {"r²SCAN+rVV10": -1.5, "HSE06-D3(BJ)": -1.94, "rev-vdW-DF2": -1.21, "RPBE": 1.62, "ωB97M-V": -1.36}, "agreement": "The slab's 4 methods with dispersion agree on the sign, and span 0.73 eV, or 49% of r²SCAN+rVV10's value. RPBE, without dispersion, has the opposite sign to r²SCAN+rVV10."}, {"quantity": "reverse barrier", "definition": "The energy of the saddle less that of the path's end.", "eV": {"r²SCAN+rVV10": 0.22, "HSE06-D3(BJ)": 0.3, "rev-vdW-DF2": 0.23, "RPBE": 0.42, "ωB97M-V": 0.37}, "agreement": "The slab's 4 methods with dispersion span 0.15 eV, or 68% of r²SCAN+rVV10's value.", "zero_point_term_to_add_eV": {"r²SCAN+rVV10": -0.14}}, {"quantity": "largest rise", "definition": "Each method's own largest rise from one state to a later one, between the reactants and the products, among the states that it calculated. In r²SCAN+rVV10 it's from the adsorbed complex to the products apart.", "eV": {"r²SCAN+rVV10": 1.24, "HSE06-D3(BJ)": 1.33, "rev-vdW-DF2": 0.94, "RPBE": 1.62, "ωB97M-V": 1.37}, "agreement": "The slab's 4 methods with dispersion span 0.43 eV, or 35% of r²SCAN+rVV10's value."}, {"quantity": "adsorption energy", "definition": "The energy of the adsorbed complex less that of the reactants apart. It's negative where the gas binds. The value includes a change of the surface's own, in which La80–O88 parted. In that state a ligand has slipped on its centre (La109–C110, La109–C111, La109–C115 and La109–C117 parted). Only places near the reacting sites were searched.", "eV": {"r²SCAN+rVV10": -2.22, "HSE06-D3(BJ)": -2.74, "rev-vdW-DF2": -1.8, "RPBE": 1.0, "ωB97M-V": -2.32}, "agreement": "The slab's 4 methods with dispersion agree on the sign, and span 0.94 eV, or 42% of r²SCAN+rVV10's value. RPBE, without dispersion, has the opposite sign to r²SCAN+rVV10."}, {"quantity": "reaction energy", "definition": "The energy of the products apart less that of the reactants apart. It's negative where the step releases energy. The surface after was relaxed from this path's end, and may not be in its lowest form.", "eV": {"r²SCAN+rVV10": -0.98, "HSE06-D3(BJ)": -1.41, "rev-vdW-DF2": -0.86, "RPBE": 0.15, "ωB97M-V": -0.96}, "agreement": "The slab's 4 methods with dispersion agree on the sign, and span 0.55 eV, or 56% of r²SCAN+rVV10's value. RPBE, without dispersion, has the opposite sign to r²SCAN+rVV10."}, {"quantity": "reaction energy to the lowest product found", "definition": "The same equation's energy, to the lowest product of a separate search over sites and conformers, which a learned potential proposed and DFT relaxed. No path to that product was calculated. This case's series take this value. Its route or site, before it relaxed: at an OH bonded to two La, with the proton of a neighbour, an OH bonded to three La. In it O88 is bonded to La109, La76 and La74; O101 is bonded to H104, La109, La80 and La78.", "eV": {"r²SCAN+rVV10": -1.3, "HSE06-D3(BJ)": -1.81, "rev-vdW-DF2": -1.17, "RPBE": -0.06, "ωB97M-V": -1.24}, "agreement": "The slab's 4 methods with dispersion agree on the sign, and span 0.64 eV, or 49% of r²SCAN+rVV10's value. RPBE, without dispersion, has the same sign as r²SCAN+rVV10."}, {"quantity": "reaction energy before anything leaves", "definition": "The energy of the path's end less that of the reactants apart.", "eV": {"r²SCAN+rVV10": -1.71, "HSE06-D3(BJ)": -2.24, "rev-vdW-DF2": -1.44, "RPBE": 1.2, "ωB97M-V": -1.73}, "agreement": "The slab's 4 methods with dispersion agree on the sign, and span 0.80 eV, or 47% of r²SCAN+rVV10's value. RPBE, without dispersion, has the opposite sign to r²SCAN+rVV10."}, {"quantity": "desorption energy of what leaves", "definition": "The energy of the products apart less that of the path's end. It includes the surface's relaxation afterwards, and no barrier to it was searched for.", "eV": {"r²SCAN+rVV10": 0.73, "HSE06-D3(BJ)": 0.83, "rev-vdW-DF2": 0.58, "RPBE": -1.05, "ωB97M-V": 0.78}, "agreement": "The slab's 4 methods with dispersion agree on the sign, and span 0.25 eV, or 34% of r²SCAN+rVV10's value. RPBE, without dispersion, has the opposite sign to r²SCAN+rVV10."}], "rate_constants": {"about": "log₁₀ of rates in s⁻¹ over one saddle at one site, by harmonic transition-state theory. Each takes its method's energies, and r²SCAN+rVV10's quantum vibrations of the atoms that the zero-point terms cover, with those under 50 cm⁻¹ raised to that. The spread is that of the methods with dispersion. It isn't the whole error, since tunnelling, other paths, anharmonic motion and the other atoms' entropy are left out. None is given where a barrier is too low for the theory, or from a molecule that the method binds by under 3kT. They haven't been checked against measurements, and aren't rates of growth or etching.", "tables": [{"of": "From the adsorbed complex over the saddle. The molecule can desorb instead, so this doesn't rank gases by how readily they react. The products lie above this saddle, so the whole step can be far slower.", "rates": [{"celsius": 100, "log10_per_second": {"r²SCAN+rVV10": 4.1, "HSE06-D3(BJ)": 3.1, "rev-vdW-DF2": 5.9, "RPBE": null, "ωB97M-V": 0.9}, "spread_in_decades": 5.0}, {"celsius": 200, "log10_per_second": {"r²SCAN+rVV10": 5.9, "HSE06-D3(BJ)": 5.1, "rev-vdW-DF2": 7.3, "RPBE": null, "ωB97M-V": 3.4}, "spread_in_decades": 3.9}, {"celsius": 300, "log10_per_second": {"r²SCAN+rVV10": 7.1, "HSE06-D3(BJ)": 6.4, "rev-vdW-DF2": 8.2, "RPBE": null, "ωB97M-V": 5.0}, "spread_in_decades": 3.2}, {"celsius": 400, "log10_per_second": {"r²SCAN+rVV10": 7.9, "HSE06-D3(BJ)": 7.4, "rev-vdW-DF2": 8.9, "RPBE": null, "ωB97M-V": 6.1}, "spread_in_decades": 2.8}]}, {"of": "Backwards from the path's end over the saddle. The molecule can desorb instead, so this doesn't rank gases by how readily they react.", "rates": [{"celsius": 100, "log10_per_second": {"r²SCAN+rVV10": 11.5, "HSE06-D3(BJ)": 10.4, "rev-vdW-DF2": 11.3, "RPBE": null, "ωB97M-V": 9.4}, "spread_in_decades": 2.1}, {"celsius": 200, "log10_per_second": {"r²SCAN+rVV10": 11.8, "HSE06-D3(BJ)": 10.9, "rev-vdW-DF2": 11.6, "RPBE": null, "ωB97M-V": 10.1}, "spread_in_decades": 1.7}, {"celsius": 300, "log10_per_second": {"r²SCAN+rVV10": 12.0, "HSE06-D3(BJ)": 11.2, "rev-vdW-DF2": 11.8, "RPBE": null, "ωB97M-V": 10.6}, "spread_in_decades": 1.4}, {"celsius": 400, "log10_per_second": {"r²SCAN+rVV10": 12.1, "HSE06-D3(BJ)": 11.5, "rev-vdW-DF2": 12.0, "RPBE": null, "ωB97M-V": 10.9}, "spread_in_decades": 1.2}]}]}, "states": {"about": "All of these are r²SCAN+rVV10's, unless a key names another method. An atom's number is its place in the cell, and a bonded neighbour is any atom within about 1.3 times the sum of the covalent radii, which at a saddle can be a mere contact. Energies count from the surface before the step, with any arriving gas far away. An imaginary wavenumber is from DFT's curvature along a direction that the optimiser's model gave, so its size is a lower limit. Stiff vibrations are the harmonic ones above 1300 cm⁻¹, of the atoms around the reacting bonds alone. A slab's gap and edges are those of the whole thin slab at its k-points, surface states and underside included, so they aren't the material's own. Where a molecule has no bound empty level, its LUMO is a state of its box. The dipole is the whole cell's, and is positive where its positive end is on top.", "in_order": [{"state": "the surface before the step", "is": "a minimum", "lengths_Å": {"O89–H98": 0.96}, "stiff_vibrations_per_cm": [3810, 3828], "bonded_neighbours_Å": {"O89": "H98 0.96, La75 2.41, La77 2.66, La80 2.69", "H98": "O89 0.96", "O101": "H104 0.96, La80 2.48, La78 2.50"}, "bader_charges_e": {"O89": -1.32, "H98": 0.55, "O101": -1.28}, "gap_eV": {"r²SCAN+rVV10": 3.76, "HSE06-D3(BJ)": 4.39}, "band_edges_from_the_vacuum_eV": {"r²SCAN+rVV10": {"highest_filled": -4.61, "lowest_empty": -0.85}, "HSE06-D3(BJ)": {"highest_filled": -5.22, "lowest_empty": -0.83}}, "dipole_e_Å": 0.69}, {"state": "the arriving gas", "is": "a molecule of LaC₂₄H₃₃", "lengths_Å": {"La109–C110": 2.82, "La109–C111": 2.84, "La109–C115": 2.85, "La109–C116": 2.84, "La109–C117": 2.83}, "bonded_neighbours_Å": {"La109": "15 C at 2.81 to 2.86", "C110": "H118 1.08, C117 1.41, C111 1.42, La109 2.82", "C111": "C115 1.41, C110 1.42, C112 1.51, La109 2.84", "C115": "H126 1.08, C116 1.41, C111 1.41, La109 2.85", "C116": "H127 1.08, C115 1.41, C117 1.41, La109 2.84", "C117": "H128 1.08, C110 1.41, C116 1.41, La109 2.83"}, "bader_charges_e": {"La109": 1.84, "C110": -0.15, "C111": -0.13, "C115": -0.14, "C116": -0.15, "C117": -0.14}, "homo_lumo_gap_eV": {"r²SCAN+rVV10": 3.53, "HSE06-D3(BJ)": 4.21}}, {"state": "the adsorbed complex", "is": "a minimum off the path, the lowest that was found with the gas whole, which may lie at another site", "energy_eV": -2.22, "lengths_Å": {"La109–C110": 5.14, "La109–C111": 4.73, "La109–C115": 3.44, "La109–C116": 3.09, "La109–C117": 4.31, "La109–O93": 2.49, "La109–O88": 2.52}, "bonded_neighbours_Å": {"O88": "H97 0.97, La109 2.52, La74 2.55, La76 2.68", "O93": "H96 0.96, La109 2.49, La78 2.50, La74 2.56", "La109": "O93 2.49, O88 2.52, O101 2.58, H127 2.61, 11 C at 2.80 to 3.09", "C110": "H118 1.08, C117 1.41, C111 1.42", "C111": "C115 1.41, C110 1.42, C112 1.51", "C115": "H126 1.08, C111 1.41, C116 1.42", "C116": "H127 1.09, C117 1.41, C115 1.42, La109 3.09", "C117": "H128 1.08, C110 1.41, C116 1.41"}, "bader_charges_e": {"O88": -1.29, "O93": -1.29, "La109": 2.02, "C110": -0.16, "C111": -0.08, "C115": -0.13, "C116": -0.17, "C117": -0.11, "sum over the atoms from the gas": -0.08}, "gap_eV": {"r²SCAN+rVV10": 3.02, "HSE06-D3(BJ)": 3.74}, "dipole_e_Å": -0.28, "other_bonds_since_the_reactants": "O88–La109, O93–La109 and La109–H127 formed, and La80–O88 parted"}, {"state": "the path's start", "is": "a minimum", "energy_eV": -2.07, "lengths_Å": {"H98–C110": 2.28, "La109–O101": 2.47, "O89–H98": 0.98, "La109–C110": 3.64, "La109–C111": 5.03, "La109–C115": 5.54, "La109–C116": 4.72, "La109–C117": 3.38}, "other_bonds_since_the_reactants": "O88–La109 and O93–La109 formed, and La74–O88 parted"}, {"state": "the saddle", "is": "a saddle", "energy_eV": -1.5, "lengths_Å": {"H98–C110": 1.31, "La109–O101": 2.45, "O89–H98": 1.37, "La109–C110": 4.08, "La109–C111": 5.43, "La109–C115": 5.78, "La109–C116": 4.81, "La109–C117": 3.59}, "angles_deg": {"O89–H98–C110": 173, "La109–C110–H98": 97, "C110–La109–O101": 53, "C111–La109–O101": 59, "C115–La109–O101": 69, "C116–La109–O101": 75, "C117–La109–O101": 67}, "imaginary_wavenumber_per_cm": 878, "bonded_neighbours_Å": {"O89": "La75 2.34, La77 2.43, La80 2.52", "H98": "C110 1.31", "O101": "H104 0.96, La109 2.45, La80 2.51, La78 2.53", "La109": "O93 2.39, O101 2.45, O88 2.65, 10 C at 2.85 to 3.00", "C110": "H118 1.09, H98 1.31, C111 1.46, C117 1.46", "C111": "C115 1.38, C110 1.46, C112 1.50", "C115": "H126 1.08, C111 1.38, C116 1.43", "C116": "H127 1.08, C117 1.38, C115 1.43", "C117": "H128 1.09, C116 1.38, C110 1.46"}, "bader_charges_e": {"O89": -1.32, "H98": 0.37, "O101": -1.29, "La109": 2.02, "C110": -0.18, "C111": -0.07, "C115": -0.07, "C116": -0.07, "C117": -0.12}, "gap_eV": {"r²SCAN+rVV10": 3.57, "HSE06-D3(BJ)": 4.34}, "dipole_e_Å": -0.02, "other_bonds_since_the_reactants": "O88–La109 and O93–La109 formed, and La74–O88 parted"}, {"state": "the path's end", "is": "a minimum", "energy_eV": -1.71, "lengths_Å": {"H98–C110": 1.11, "La109–O101": 2.48, "O89–H98": 2.12, "La109–C110": 4.01, "La109–C111": 5.44, "La109–C115": 5.91, "La109–C116": 5.06, "La109–C117": 3.8}, "bonded_neighbours_Å": {"O89": "La75 2.27, La77 2.33, La80 2.39", "H98": "C110 1.11", "O101": "H104 0.96, La109 2.48, La78 2.54, La80 2.54", "La109": "O93 2.40, O88 2.44, O101 2.48, 10 C at 2.85 to 3.02", "C110": "H118 1.10, H98 1.11, C117 1.49, C111 1.50", "C111": "C115 1.36, C110 1.50, C112 1.50", "C115": "H126 1.08, C111 1.36, C116 1.45", "C116": "H127 1.08, C117 1.35, C115 1.45", "C117": "H128 1.08, C116 1.35, C110 1.49"}, "bader_charges_e": {"O89": -1.34, "H98": 0.12, "O101": -1.29, "La109": 2.03, "C110": -0.05, "C111": -0.06, "C115": -0.05, "C116": -0.04, "C117": -0.1}, "gap_eV": {"r²SCAN+rVV10": 3.28, "HSE06-D3(BJ)": 4.07}, "dipole_e_Å": 0.14, "other_bonds_since_the_reactants": "O88–La109 and O93–La109 formed, and La74–O88 and La76–O88 parted"}, {"state": "the surface after the step", "is": "a minimum", "lengths_Å": {"La109–O101": 2.45}, "stiff_vibrations_per_cm": [3742], "bonded_neighbours_Å": {"O89": "La75 2.27, La77 2.35, La80 2.44", "O101": "H104 0.97, La109 2.45, La80 2.51, La78 2.51", "La109": "O88 2.45, O101 2.45, O93 2.47, 10 C at 2.86 to 3.02"}, "bader_charges_e": {"O89": -1.35, "O101": -1.3, "La109": 2.04}, "gap_eV": {"r²SCAN+rVV10": 3.35, "HSE06-D3(BJ)": 3.97}, "band_edges_from_the_vacuum_eV": {"r²SCAN+rVV10": {"highest_filled": -5.02, "lowest_empty": -1.67}, "HSE06-D3(BJ)": {"highest_filled": -5.41, "lowest_empty": -1.44}}, "dipole_e_Å": 0.04, "other_bonds_since_the_reactants": "O88–La109 and O93–La109 formed, and La74–O88 parted"}, {"state": "the leaving gas", "is": "a molecule of C₈H₁₂", "lengths_Å": {"H98–C110": 1.1}, "bonded_neighbours_Å": {"H98": "C110 1.10", "C110": "H118 1.10, H98 1.10, C117 1.50, C111 1.50", "C111": "C115 1.35, C112 1.50, C110 1.50", "C115": "H126 1.08, C111 1.35, C116 1.46", "C116": "H127 1.08, C117 1.35, C115 1.46", "C117": "H128 1.08, C116 1.35, C110 1.50"}, "bader_charges_e": {"H98": 0.02, "C110": 0.01, "C111": -0.05, "C115": -0.05, "C116": -0.04, "C117": -0.05}, "homo_lumo_gap_eV": {"r²SCAN+rVV10": 3.97, "HSE06-D3(BJ)": 4.78}}]}, "structures": {"about": "Positions in Å of the reacting groups and the atoms that hold them, with the vacuum along +z. The slab is periodic in its plane, so two bonded atoms may be printed a cell apart. The minima and saddles are r²SCAN+rVV10's.", "the path's start": "La75 -3.90 11.60 15.73; La77 -5.87 7.71 15.83; La78 -0.03 10.92 15.82; La80 -2.18 7.97 15.88; O88 -0.71 6.93 17.69; O89 -4.22 9.39 16.74; O93 1.32 9.54 17.57; H98 -4.25 9.18 17.70; O101 -1.45 9.74 17.52; H104 -2.27 10.07 17.91; La109 -0.12 8.89 19.42; C110 -3.73 8.95 19.90; C111 -5.14 8.83 19.79; C112 -6.13 9.96 19.90; C113 -5.76 11.19 19.07; C114 -6.33 10.36 21.37; C115 -5.46 7.46 19.90; C116 -4.27 6.73 20.10; C117 -3.20 7.65 20.10; H118 -3.18 9.87 19.97; H119 -7.11 9.59 19.55; H120 -6.48 12.00 19.21; H121 -5.71 10.94 18.01; H122 -4.78 11.58 19.38; H123 -5.40 10.78 21.77; H124 -7.12 11.12 21.47; H125 -6.59 9.50 21.97; H126 -6.46 7.05 19.96; H127 -4.19 5.66 20.28; H128 -2.18 7.38 20.38; C129 1.04 7.56 21.75; C130 0.68 6.46 20.93; C131 -0.18 5.31 21.39; C132 -0.93 4.61 20.27; C133 0.68 4.29 22.14; C134 1.52 6.50 19.79; C135 2.37 7.62 19.92; C136 2.09 8.26 21.14; H137 0.60 7.78 22.71; H138 -0.92 5.71 22.10; H139 -0.23 4.26 19.50; H140 -1.67 5.27 19.79; H141 -1.47 3.74 20.65; H142 1.23 4.76 22.95; H143 1.41 3.85 21.46; H144 0.07 3.48 22.55; H145 1.52 5.80 18.97; H146 3.11 7.95 19.20; H147 2.59 9.14 21.52; C148 0.33 10.83 21.56; C149 -1.06 10.98 21.40; C150 -2.12 10.76 22.44; C151 -1.91 9.49 23.26; C152 -2.20 11.99 23.36; C153 -1.27 11.58 20.13; C154 -0.02 11.82 19.53; C155 0.98 11.34 20.41; H156 0.82 10.43 22.43; H157 -3.08 10.66 21.93; H158 -2.70 9.37 24.00; H159 -0.96 9.52 23.80; H160 -1.92 8.60 22.63; H161 -2.36 12.90 22.78; H162 -3.03 11.88 24.07; H163 -1.28 12.10 23.92; H164 -2.24 11.87 19.74; H165 0.15 12.30 18.58; H166 2.05 11.38 20.25", "the saddle": "La75 -3.90 11.49 15.73; La77 -5.83 7.81 15.79; La78 0.00 10.94 15.80; La80 -2.16 7.99 15.94; O88 -0.47 7.02 17.68; O89 -4.16 9.35 16.65; O93 1.43 9.67 17.60; H98 -4.14 9.20 18.01; O101 -1.35 9.72 17.56; H104 -2.09 10.23 17.91; La109 0.05 8.96 19.42; C110 -4.02 9.17 19.31; C111 -5.36 9.10 19.90; C112 -6.31 10.26 19.99; C113 -5.93 11.39 19.05; C114 -6.40 10.78 21.43; C115 -5.53 7.84 20.43; C116 -4.31 7.11 20.30; C117 -3.38 7.92 19.69; H118 -3.47 10.10 19.43; H119 -7.33 9.91 19.72; H120 -6.68 12.18 19.03; H121 -5.79 11.02 18.03; H122 -4.99 11.85 19.37; H123 -5.43 11.17 21.75; H124 -7.14 11.59 21.51; H125 -6.69 9.98 22.11; H126 -6.44 7.47 20.89; H127 -4.16 6.08 20.61; H128 -2.40 7.58 19.35; C129 1.19 7.65 21.78; C130 0.84 6.55 20.96; C131 -0.07 5.43 21.40; C132 -0.90 4.82 20.28; C133 0.77 4.33 22.07; C134 1.69 6.58 19.82; C135 2.54 7.70 19.95; C136 2.24 8.35 21.17; H137 0.74 7.88 22.73; H138 -0.75 5.84 22.16; H139 -0.26 4.45 19.48; H140 -1.61 5.54 19.86; H141 -1.49 3.97 20.65; H142 1.39 4.74 22.87; H143 1.43 3.87 21.33; H144 0.13 3.55 22.49; H145 1.70 5.87 19.00; H146 3.30 8.01 19.25; H147 2.73 9.24 21.55; C148 0.17 10.78 21.67; C149 -1.21 10.81 21.37; C150 -2.34 10.38 22.26; C151 -2.03 9.11 23.05; C152 -2.74 11.52 23.20; C153 -1.34 11.51 20.15; C154 -0.06 11.89 19.69; C155 0.88 11.42 20.64; H156 0.61 10.33 22.55; H157 -3.21 10.16 21.62; H158 -2.89 8.82 23.66; H159 -1.19 9.27 23.73; H160 -1.78 8.28 22.39; H161 -2.99 12.42 22.64; H162 -3.61 11.24 23.81; H163 -1.92 11.77 23.87; H164 -2.29 11.77 19.69; H165 0.16 12.45 18.80; H166 1.96 11.56 20.59", "the path's end": "La75 -3.76 11.50 15.80; La77 -5.80 7.82 15.74; La78 0.03 11.00 15.79; La80 -2.15 8.02 16.00; O88 -0.67 7.24 17.89; O89 -4.12 9.32 16.33; O93 1.45 9.69 17.62; H98 -4.01 9.05 18.43; O101 -1.38 9.86 17.57; H104 -1.92 10.52 18.02; La109 0.03 9.01 19.43; C110 -3.98 8.97 19.54; C111 -5.36 9.04 20.11; C112 -6.25 10.25 20.01; C113 -5.73 11.26 18.98; C114 -6.41 10.92 21.38; C115 -5.62 7.87 20.74; C116 -4.45 7.01 20.67; C117 -3.47 7.65 19.99; H118 -3.35 9.81 19.85; H119 -7.25 9.92 19.69; H120 -6.43 12.09 18.86; H121 -5.60 10.77 18.01; H122 -4.77 11.68 19.30; H123 -5.45 11.31 21.74; H124 -7.12 11.75 21.33; H125 -6.78 10.20 22.12; H126 -6.55 7.60 21.23; H127 -4.39 6.02 21.09; H128 -2.50 7.25 19.73; C129 1.14 7.67 21.79; C130 0.82 6.58 20.95; C131 -0.05 5.43 21.37; C132 -0.78 4.74 20.22; C133 0.79 4.40 22.13; C134 1.69 6.65 19.83; C135 2.53 7.77 20.00; C136 2.20 8.40 21.22; H137 0.66 7.88 22.74; H138 -0.81 5.82 22.07; H139 -0.07 4.40 19.46; H140 -1.51 5.40 19.74; H141 -1.32 3.86 20.58; H142 1.34 4.86 22.95; H143 1.53 3.95 21.45; H144 0.17 3.59 22.54; H145 1.72 5.96 19.00; H146 3.31 8.10 19.32; H147 2.66 9.29 21.62; C148 0.17 10.88 21.70; C149 -1.21 10.91 21.43; C150 -2.32 10.53 22.37; C151 -2.05 9.23 23.12; C152 -2.59 11.67 23.36; C153 -1.37 11.58 20.19; C154 -0.09 11.95 19.71; C155 0.86 11.51 20.64; H156 0.63 10.45 22.58; H157 -3.24 10.39 21.78; H158 -2.90 8.97 23.76; H159 -1.17 9.32 23.75; H160 -1.89 8.39 22.43; H161 -2.81 12.60 22.83; H162 -3.44 11.44 24.00; H163 -1.72 11.84 23.99; H164 -2.33 11.84 19.74; H165 0.12 12.49 18.79; H166 1.94 11.64 20.57"}, "notes_on_the_results": {"doubts": ["In the saddle the molecule comes within 2.3 Å of its periodic image, so the values are those of a crowded layer.", "The path starts where La109–C111, La109–C115 and La109–C116 parted already. No path up to there was converged, so a higher saddle may come first."]}, "run_times": ["search for the step's paths with the learned potential PET-MAD and D3(BJ) (166 atoms): 9,763 s on 16 vCPUs (AMD EPYC).", "first guesses at the step's saddles with the learned potential PET-MAD and D3(BJ) (166 atoms): 1,249 s on 16 vCPUs (AMD EPYC).", "searches for saddles and their ends with a learned potential, and not DFT, 3 runs (166 atoms): 24 to 543 s each on one shared H100.", "turning groups about their bonds, with no energies: 3 s on 4 vCPUs (AMD EPYC).", "relaxations with a learned potential, and not DFT, 2 runs (146 to 166 atoms): 44 to 78 s each on one shared H100.", "checks of the proposed structures with the learned potential PET-MAD and D3(BJ), 2 runs (166 atoms): 140 to 667 s each on 8 vCPUs (AMD EPYC, Intel Xeon).", "r²SCAN+rVV10 relaxation in our DFT code, with the learned potential PET-MAD choosing the steps, 11 runs (108 to 166 atoms): 100 to 748 s each on 16 vCPUs (AMD EPYC, Intel Xeon).", "r²SCAN+rVV10 single point in our DFT code, with a search for lower electronic states, 14 runs (108 to 166 atoms): 91 to 294 s each on 16 vCPUs (AMD EPYC, Intel Xeon).", "r²SCAN+rVV10 relaxation of a molecule in our DFT code, with the learned potential PET-MAD choosing the steps (58 atoms): 54 s on 16 vCPUs (AMD EPYC).", "r²SCAN+rVV10 single point of a molecule in our DFT code, with a search for lower electronic states (58 atoms): 45 s on 16 vCPUs (AMD EPYC).", "r²SCAN+rVV10 search for saddles and their ends in our DFT code, with the learned potential PET-MAD choosing the steps, 3 runs (166 atoms): 1,188 to 2,247 s each on 16 vCPUs (AMD EPYC, Intel Xeon).", "search for the lowest product with the learned potential PET-MAD and D3(BJ) (166 atoms): 1,661 s on 16 vCPUs (AMD EPYC).", "r²SCAN+rVV10 relaxation of a molecule in our DFT code, with the learned potential PET-MAD choosing the steps, 2 runs (20 atoms): 90 to 91 s each on 8 vCPUs (Intel Xeon).", "r²SCAN+rVV10 single point of a molecule in our DFT code, with a search for lower electronic states, 2 runs (20 atoms): 70 to 158 s each on 8 vCPUs (AMD EPYC 9755, Intel Xeon).", "rev-vdW-DF2 single point in our DFT code, with a search for lower electronic states, 2 runs (108 to 146 atoms): 62 to 126 s each on 16 vCPUs (AMD EPYC, Intel Xeon 6975P-C).", "RPBE single point in our DFT code, with a search for lower electronic states, 2 runs (108 to 146 atoms): 112 to 130 s each on 16 vCPUs (Intel Xeon).", "HSE06-D3(BJ) single point in our DFT code, with a search for lower electronic states (146 atoms): 17 s on one H100.", "ωB97M-V single point in our DFT code, with a search for lower electronic states, 2 runs (108 to 146 atoms): 1,158 to 1,806 s each on 16 vCPUs (AMD EPYC, Intel Xeon).", "rev-vdW-DF2 single point of a molecule in our DFT code, with a search for lower electronic states (58 atoms): 38 s on 16 vCPUs (AMD EPYC).", "RPBE single point of a molecule in our DFT code, with a search for lower electronic states (58 atoms): 19 s on 16 vCPUs (AMD EPYC).", "HSE06-D3(BJ) single point of a molecule in our DFT code, with a search for lower electronic states, 2 runs (20 to 58 atoms): 13 s each on one H100.", "ωB97M-V single point of a molecule in our DFT code, with a search for lower electronic states, 2 runs (20 to 58 atoms): 18 to 29 s each on one H100.", "rev-vdW-DF2 single point of a molecule in our DFT code, with a search for lower electronic states (20 atoms): 284 s on 8 vCPUs (Intel Xeon).", "RPBE single point of a molecule in our DFT code, with a search for lower electronic states (20 atoms): 9 s on 8 vCPUs (AMD EPYC).", "HSE06-D3(BJ) single point in our DFT code, with a search for lower electronic states (108 atoms): 346 s on 16 vCPUs (AMD EPYC).", "rev-vdW-DF2 single points on 4 structures in our DFT code, with a search for lower electronic states (166 atoms): 631 s on 16 vCPUs (AMD EPYC).", "RPBE single points on 4 structures in our DFT code, with a search for lower electronic states (166 atoms): 190 s on 16 vCPUs (AMD EPYC).", "HSE06-D3(BJ) single points on 4 structures in our DFT code, with a search for lower electronic states (166 atoms): 103 s on one H100.", "ωB97M-V single points on 4 structures in our DFT code, with a search for lower electronic states (166 atoms): 222 s on one H100.", "r²SCAN+rVV10 force constants by finite differences in our DFT code, 6 runs (58 to 166 atoms): 614 to 3,723 s each on 16 vCPUs (AMD EPYC, Intel Xeon, Intel Xeon 6975P-C).", "r²SCAN+rVV10 force constants by finite differences in our DFT code (20 atoms): 925 s on 8 vCPUs (Intel Xeon)."]}